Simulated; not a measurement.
{"formula": "LaCoSb", "space_group": "Cmcm", "property": "relaxed structure and formation energy", "method": {"name": "r²SCAN", "program": "dft", "known_error": "On magnetic metals in our tests, it missed measured formation enthalpies by 0.08 eV per atom and volumes by 2% on average. Its competing phases and elements may have used any of our builds. Put on one zero, their energies agreed within 0.13 meV per atom in nine of ten, but about one magnetic run in fifty ended in another state."}, "notes": ["DFT took every step of the relaxation. No distortion of lower symmetry was looked for, except any that an order of spins or orbitals brings, so the crystal may be unstable against one.", "The values with spin–orbit coupling rest on a further run, with no atom moved and the spins started along c. All the others leave it out.", "The hull is built from a list of measured and predicted phases of these elements, in the same method. Most of those were relaxed by a learned potential and then loosely by DFT, which in a few left the potential's cell as it was.", "In our tests the cohesive energies of 22 transition metals missed by 0.4 eV per atom on average, and a compound carries its elements' errors in proportion.", "The states at the Fermi level are averaged over about 0.1 eV.", "The formation energy is relative to double hcp La, ferromagnetic fcc Co (lower in r²SCAN than its usual form) and rhombohedral Sb.", "Our list of phases has no other structure of this formula, so none was compared.", "r²SCAN puts the magnetic metals Cr, Fe and Co too low in energy beside many of their compounds, so one that has been made can seem unstable, most of all where that element is among its competing phases. In our tests, the formation energies of CoSb, Co₂P, Zr₂Co, HfCo₂, FeGe, FeSi and Cr₃Si lay about 0.1 to 0.2 eV per atom above measured ones, but those of Pt's alloys with Cr or Fe (CrPt₃, FePt, FePt₃ and Fe₃Pt) lay about as far below.", "r²SCAN can give a metal moments that are too large, or that the real one lacks, and can choose the wrong order."], "caution": "Some of these results are doubtful; see the notes after them.", "structure": {"cell": {"a": 4.495, "b": 7.566, "c": 8.665}, "sites": [["La", "4a", 0, 0, 0], ["Co", "4c", 0, 0.3165, 0.25], ["Sb", "4c", 0, 0.6598, 0.25]], "relaxed_in": "r²SCAN", "before_relaxation": {"source": "a guess, made by putting other elements into a known structure and scaling its cell", "space_group": "Pnma", "cell": {"a": 7.374, "b": 4.516, "c": 7.799}, "sites": [["La", "4c", 0.0182, 0.25, 0.1912], ["Co", "4c", 0.2992, 0.25, 0.9073], ["Sb", "4c", 0.1733, 0.25, 0.5856]]}}, "values": {"formation_energy_eV_per_atom": -0.661, "energy_above_hull_meV_per_atom": 362, "cohesive_energy_eV_per_atom": 4.4, "band_gap_eV": 0.0, "states_at_fermi_level_per_eV_per_atom": 0.71, "unenhanced_sommerfeld_coefficient_mJ_per_K2_per_mol_of_atoms": 1.67, "density_g_per_cm3": 7.2, "volume_Å3_per_atom": 24.55, "magnetic_order": "antiferromagnetic", "kind_of_order_is_decided_in_this_method": false, "net_moment_μB_per_formula_unit": 0.0, "formation_energy_with_spin_orbit_eV_per_atom": -0.662, "band_gap_with_spin_orbit_eV": 0.0, "states_at_fermi_level_with_spin_orbit_per_eV_per_atom": 0.71, "dimensions_of_bonding": 3, "is_polar": false, "nearest_neighbours_Å": {"Co–Sb": 2.54, "La–Co": 3.23}, "neighbours": {"La": "6 Co (2 at 3.23 and 4 at 3.42 Å) and 6 Sb (4 at 3.35 and 2 at 3.36 Å)", "Co": "3 Sb (2 at 2.54 and 1 at 2.60 Å) and 6 La (2 at 3.23 and 4 at 3.42 Å)", "Sb": "3 Co (2 at 2.54 and 1 at 2.60 Å) and 6 La (4 at 3.35 and 2 at 3.36 Å)"}, "lowest_mixture_of_other_formulas": [{"formula": "LaSb", "space_group": "Fm-3m", "share_of_atoms": 0.667, "formation_energy_eV_per_atom": -1.534, "structure_is_from": "the Materials Project"}, {"formula": "Co", "share_of_atoms": 0.333}], "energy_above_that_mixture_meV_per_atom": 362, "lower_form_from_a_second_start": {"space_group": "Pnma", "cell": {"a": 7.801, "b": 4.666, "c": 7.506}, "sites": [["La", "4c", 0.0251, 0.25, 0.1982], ["Co", "4c", 0.3473, 0.25, 0.9373], ["Sb", "4c", 0.1985, 0.25, 0.6048]]}}, "notes_on_the_results": {"notes": ["A second start reached a lower form with another magnetic state, so the kind of order isn't decided.", "The crystal's relaxation began in space group Pnma with 12 atoms in the primitive cell, and ended within 0.03 Å of the higher symmetry of space group Cmcm.", "Started from a learned potential's guess instead, DFT relaxes the crystal into another form, with space group Pnma and 22.77 Å³ per atom, which is 11 meV per atom lower, and which the energy above the hull doesn't count. That form is ferromagnetic, with moments of up to 1.42 μB within atomic spheres.", "Neighbours in that form: La has 6 Co (4 at 3.07 to 3.19 and 2 at 3.86 Å), 6 Sb at 3.25 to 3.42 Å and 4 La (2 at 3.80 and 2 at 3.98 Å). Co has 4 Sb (2 at 2.67, 1 at 2.75 and 1 at 2.76 Å), 6 La (4 at 3.07 to 3.19 and 2 at 3.86 Å) and 2 Co at 3.46 Å. Sb has 4 Co (2 at 2.67, 1 at 2.75 and 1 at 2.76 Å) and 6 La at 3.25 to 3.42 Å.", "The other values and the later notes are of the crystal, and not of that form."]}, "run_times": {"relaxation_and_ground_state": ["The learned potential PET-OMat, first guess at the structure, which DFT may not use (12 atoms): 11 s on 4 vCPUs (AMD EPYC).", "r²SCAN single point, 4 runs (12 atoms): from 16 s (160 k-points, light settings) to 20 s (45 k-points, spin-polarised) on 4 vCPUs (AMD EPYC), summing to 73 s.", "r²SCAN single point, 38 runs (spin-polarised): from 11 s (12 atoms, 160 k-points, light settings) to 95 s (24 atoms, 96 k-points, light settings) on 16 vCPUs, summing to 16 min.", "r²SCAN relaxation, 11 runs: from 17 s (12 atoms, 144 k-points, 5 steps) to 2.9 min (12 atoms, 320 k-points, spin-polarised, 5 steps) on 16 vCPUs, summing to 9.4 min.", "r²SCAN single point with band energies (12 atoms, 320 k-points, bands at 158 k-points, spin-polarised): 87 s on 16 vCPUs (AMD EPYC).", "r²SCAN single point with density of states (12 atoms, 72 k-points, 576-point k-mesh for the density of states, spin-polarised): 41 s on 16 vCPUs (AMD EPYC).", "r²SCAN+SOC single point with density of states (12 atoms, 72 k-points, 576-point k-mesh for the density of states): 92 s on 16 vCPUs (AMD EPYC).", "Together these used 7.7 vCPU-hours."]}}